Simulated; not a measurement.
{"formula": "Ca2Pd3Au", "space_group": "R-3m", "property": "optical response and colour of a metal", "method": {"name": "r²SCAN", "program": "dft", "known_error": "In our tests on 21 metals, its reflectance near 633 nm missed the measured one by 4 percentage points in the median, but by 19 to 28 in copper, TiN and AuAl₂, and in an earlier test by 38 in VN."}, "notes": ["The spectrum is that of independent particles, without local fields or spin–orbit coupling. The free electrons' damping isn't calculated, but taken as 0.1 eV. The transitions between bands are smeared by 0.1 eV, and their lifetimes, which would smooth peaks and dips, are left out.", "A reflectance is a flat surface's at normal incidence, and the colour is that of its mirror reflection in daylight. They and ε are means over polarisations. The film is free-standing and has that mean ε, and the sunlight is AM1.5G. The sphere is far smaller than the wavelength, and a value for a range is a mean over photon energy.", "The lowest plasmon is taken as the first energy at which ε₁ rises through zero with an ε₂ under 2, or under 5 if that zero is sharp. The strongest peak of energy loss can lie far higher. Over 8 eV ε₁ often grazes zero, so the plasmon can be many eV wide, and another zero could have counted. Its energy hasn't been tested against measurement."], "structure": {"cell": {"a": 5.49, "c": 13.346}, "sites": [["Ca", "6c", 0, 0, 0.3757], ["Pd", "9d", 0.5, 0, 0.5], ["Au", "3a", 0, 0, 0]], "relaxed_in": "r²SCAN", "starting_structure": "a calculated one, made by putting other elements into a structure from the Materials Project or the Crystallography Open Database and relaxing it with the learned potential PET-OMat"}, "values": {"unscreened_plasma_energy_of_free_electrons_eV": 4.29, "least_unscreened_plasma_energy_over_polarisations_eV": 3.93, "polarisation_of_plasmon_and_onset": "along c", "lowest_plasmon_eV": 8.79, "interband_onset_eV": null, "reflectance_percent": {"450 nm": 52, "550 nm": 57, "633 nm": 62, "650 nm": 62}, "permittivity_at_633_nm": {"ε1": -7.9, "ε2": 16}, "interband_ε2": {"0.5 eV": 35, "0.75 eV": 37, "1 eV": 39, "1.25 eV": 25, "1.5 eV": 27, "2 eV": 15, "3 eV": 9.4, "5 eV": 4.5}, "plasmonic_quality_−ε1/ε2_at_633_nm": 0.48, "colour_CIELAB": {"L*": 80, "a*": 1, "b*": 5, "C*": 6}, "sunlight_absorbed_by_an_opaque_piece_percent": 39, "daylight_through_a_10_nm_film_percent": 31, "width_of_hyperbolic_range_eV": 0.0, "absorption_of_a_small_sphere_in_water_um2_per_um3": {"400 to 700 nm": 22, "700 to 1350 nm": 5.1}, "mean_interband_ε2_from_800_to_2500_nm": 33}, "ground_state": {"method": "r²SCAN", "program": "dft", "energy_above_hull_meV_per_atom": 0, "magnetic_order": "none"}, "notes_on_the_results": {"notes": ["The free electrons' plasma energy is 4.29 eV (3.9 across c and 4.9 along c). The plasmon is given for light polarised along c, where the crystal conducts best. With the transitions between bands, the lowest plasmon lies at 8.79 eV, where that polarisation's ε₁ rises through zero and ε₂, with the free electrons' part, is 1.1.", "For light polarised along c, the ε₂ of the transitions between bands is already over 1 at 0.3 eV, the lowest energy that is looked at, so no onset is given. A clear window, in which it stays under 1 just above the plasmon, is looked for only where the plasmon lies under 5 eV.", "The absorption of a small sphere of it in water has no strong, clear peak between 0.5 and 5 eV, but rises to 90 μm² per μm³ by 5 eV. The sphere's plasmon needs ε₁ near −3.5 and a small ε₂.", "From 6.79 eV to 7.33 eV, ε₁ is negative for one polarisation and positive for another, and that is the widest of several such stretches. But to count as hyperbolic it has to be larger in size than ε₂ in both, and no such range is 0.05 eV wide. Within that stretch it comes nearest at 7.08 eV, where ε is 0.35 + 3.2i across c and −0.95 + 2.6i along c."]}, "run_times": {"this_property": ["r²SCAN single point with independent-particle optics (6 atoms, 8×8×8 k-mesh, 60 empty bands, k·p interpolation between the k-points): 5.1 min on 4 vCPUs (AMD EPYC)."]}}